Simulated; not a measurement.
{"series": "the reactions of one O vacancy (at O233, a vacancy of O) in a stack of orthorhombic HfO₂(100) on amorphous SiO₂, by the reagent", "what_changes": "the reagent", "about": "These values are gathered from the members' own records, and the series may have further members that aren't given here. A pair of members is compared in the methods that have both. The methods disagree on it if two put it in opposite orders, each by more than any stated margin, and it's otherwise too close to tell if one is within that margin. Signs are counted likewise. A percentage is null where the mean size is within the margin. Agreement between methods doesn't show that they're right.", "quantities": [{"quantity": "the barrier from the start, in eV", "methods_and_checks": [{"for": ["H that leaves", "a proton that strips its H"], "about": "Plane-wave PAW DFT, with waves that fade out about a cutoff of 510 eV and end at 561, the one k-point (¼, ¼, ¼) and 0.01 eV of Gaussian smearing. A learned potential proposed each route, and r²SCAN and HSE06 each relaxed its ends and its elastic band, unless a member's note says otherwise. The other hybrids are single points on HSE06's path, and the other functionals on r²SCAN's. Each member has its own lowest route, so the partner atoms can differ, as well as what the series changes. A route has a start and an end. Each is this route's own local minimum, with the reactants or the products side by side, and their lowest form can lie well under it. Against 10 measured activation energies of H₂'s reaction with dangling bonds and of the H's loss, with zero-point terms, HSE06 was 0.35 eV off on average (16% of their size). That missed our marks, but beat predicting no change between like cases. The others' mean misses were: HISS 0.36 eV (17%), r²SCAN 0.39 eV (18%). At the Si and Ge of a channel, its barriers counted from H₂ in the gas were on average 0.33 eV too low (21%), and its energies to free an H atom 0.48 eV too high (18%). Some of the measured barriers count from H₂ dissolved in the oxide, which could move that first error by 0.1 eV (6%) either way. Those are all in Si, SiGe, SiC or SiO₂, and no other material's, passivant's or step's energy was checked."}, {"for": ["H₂"], "about": "Plane-wave PAW DFT, with waves that fade out about a cutoff of 510 eV and end at 561, the one k-point (¼, ¼, ¼) and 0.01 eV of Gaussian smearing. A learned potential proposed each route, and r²SCAN and HSE06 each relaxed its ends and its elastic band, unless a member's note says otherwise. The other hybrids are single points on HSE06's path, and the other functionals on r²SCAN's. Each member has its own lowest route, so the partner atoms can differ, as well as what the series changes. A route has a start and an end. Each is this route's own local minimum, with the reactants or the products side by side, and their lowest form can lie well under it. A site alone was relaxed once from the clean stack's structure, with no search for lower forms. Against 10 measured activation energies of H₂'s reaction with dangling bonds and of the H's loss, with zero-point terms, HSE06 was 0.35 eV off on average (16% of their size). That missed our marks, but beat predicting no change between like cases. The others' mean misses were: HISS 0.36 eV (17%), r²SCAN 0.39 eV (18%). At the Si and Ge of a channel, its barriers counted from H₂ in the gas were on average 0.33 eV too low (21%), and its energies to free an H atom 0.48 eV too high (18%). Some of the measured barriers count from H₂ dissolved in the oxide, which could move that first error by 0.1 eV (6%) either way. Those are all in Si, SiGe, SiC or SiO₂, and no other material's, passivant's or step's energy was checked."}], "members": [{"member": "H that leaves", "note": "The step is H in the O vacancy → the vacancy + H on a nearby anion, in a cell of charge +1.", "HSE06": 1.25, "HISS": 1.44, "r²SCAN": 1.27}, {"member": "H₂", "note": "The step is the O vacancy + H₂ → 2 H on its cations. In HSE06 and r²SCAN the step between the relaxed ends differs from its name, as Si169–H263 also forms.", "HSE06": 1.43, "HISS": 1.47, "r²SCAN": 1.33, "r²SCAN+rVV10": 1.33, "RPBE": 1.6}, {"member": "a proton that strips its H", "note": "The step is H in the O vacancy + H on a nearby anion → the vacancy + H₂, in a cell of charge +2. In HSE06 and r²SCAN the program warned that an end may lie above its minimum, which would make the barrier from it too low. In HSE06 the path from the start has to climb at least 0.54 eV out of a well past the top, which is more than its barrier. So no rate is given that way. In HSE06 the path passes a well of at least 0.54 eV, so it is more than one step, and only one of its tops was climbed. In HSE06 the path dips at least 0.27 eV under its end on that side of the top, so the barrier from that dip is higher. In r²SCAN the path from the start has to climb at least 0.46 eV out of a well past the top, which is more than its barrier. So no rate is given that way. In r²SCAN the path passes a well of at least 0.46 eV, so it is more than one step, and only one of its tops was climbed. In r²SCAN the path dips at least 0.17 eV under its end on that side of the top, so the barrier from that dip is higher.", "HSE06": 0.21, "HISS": 0.23, "r²SCAN": 0.24}], "agreement": {"margin": 0.05, "all methods": {"on_each_member's_sign": {"agree": 3, "disagree": 0}, "on_each_pair's_order": {"agree": 2, "disagree": 0, "too_close_to_tell": 1}}, "HISS against HSE06": {"on_each_member's_sign": {"agree": 3, "disagree": 0}, "on_each_pair's_order": {"agree": 2, "disagree": 0, "too_close_to_tell": 1}, "mean_difference": 0.0833, "mean_absolute_difference_as_percent_of_the_mean_size": 8.7, "mean_absolute_difference_in_changes_between_members_as_percent_of_their_mean_size": 13.9}, "r²SCAN against HSE06": {"on_each_member's_sign": {"agree": 3, "disagree": 0}, "on_each_pair's_order": {"agree": 3, "disagree": 0}, "mean_difference": -0.0167, "mean_absolute_difference_as_percent_of_the_mean_size": 5.2, "mean_absolute_difference_in_changes_between_members_as_percent_of_their_mean_size": 10.7}}}, {"quantity": "the reverse barrier, in eV", "methods_and_checks": [{"for": ["H that leaves", "a proton that strips its H"], "about": "Plane-wave PAW DFT, with waves that fade out about a cutoff of 510 eV and end at 561, the one k-point (¼, ¼, ¼) and 0.01 eV of Gaussian smearing. A learned potential proposed each route, and r²SCAN and HSE06 each relaxed its ends and its elastic band, unless a member's note says otherwise. The other hybrids are single points on HSE06's path, and the other functionals on r²SCAN's. Each member has its own lowest route, so the partner atoms can differ, as well as what the series changes. A route has a start and an end. Each is this route's own local minimum, with the reactants or the products side by side, and their lowest form can lie well under it. Against 10 measured activation energies of H₂'s reaction with dangling bonds and of the H's loss, with zero-point terms, HSE06 was 0.35 eV off on average (16% of their size). That missed our marks, but beat predicting no change between like cases. The others' mean misses were: HISS 0.36 eV (17%), r²SCAN 0.39 eV (18%). At the Si and Ge of a channel, its barriers counted from H₂ in the gas were on average 0.33 eV too low (21%), and its energies to free an H atom 0.48 eV too high (18%). Some of the measured barriers count from H₂ dissolved in the oxide, which could move that first error by 0.1 eV (6%) either way. Those are all in Si, SiGe, SiC or SiO₂, and no other material's, passivant's or step's energy was checked."}, {"for": ["H₂"], "about": "Plane-wave PAW DFT, with waves that fade out about a cutoff of 510 eV and end at 561, the one k-point (¼, ¼, ¼) and 0.01 eV of Gaussian smearing. A learned potential proposed each route, and r²SCAN and HSE06 each relaxed its ends and its elastic band, unless a member's note says otherwise. The other hybrids are single points on HSE06's path, and the other functionals on r²SCAN's. Each member has its own lowest route, so the partner atoms can differ, as well as what the series changes. A route has a start and an end. Each is this route's own local minimum, with the reactants or the products side by side, and their lowest form can lie well under it. A site alone was relaxed once from the clean stack's structure, with no search for lower forms. Against 10 measured activation energies of H₂'s reaction with dangling bonds and of the H's loss, with zero-point terms, HSE06 was 0.35 eV off on average (16% of their size). That missed our marks, but beat predicting no change between like cases. The others' mean misses were: HISS 0.36 eV (17%), r²SCAN 0.39 eV (18%). At the Si and Ge of a channel, its barriers counted from H₂ in the gas were on average 0.33 eV too low (21%), and its energies to free an H atom 0.48 eV too high (18%). Some of the measured barriers count from H₂ dissolved in the oxide, which could move that first error by 0.1 eV (6%) either way. Those are all in Si, SiGe, SiC or SiO₂, and no other material's, passivant's or step's energy was checked."}], "members": [{"member": "H that leaves", "note": "The step is H in the O vacancy → the vacancy + H on a nearby anion, in a cell of charge +1.", "HSE06": 0.78, "HISS": 0.87, "r²SCAN": 0.68}, {"member": "H₂", "note": "The step is the O vacancy + H₂ → 2 H on its cations. In HSE06 and r²SCAN the step between the relaxed ends differs from its name, as Si169–H263 also forms.", "HSE06": 1.91, "HISS": 2.05, "r²SCAN": 1.85, "r²SCAN+rVV10": 1.83, "RPBE": 1.82}, {"member": "a proton that strips its H", "note": "The step is H in the O vacancy + H on a nearby anion → the vacancy + H₂, in a cell of charge +2. In HSE06 and r²SCAN the program warned that an end may lie above its minimum, which would make the barrier from it too low. In HSE06 the path from the start has to climb at least 0.54 eV out of a well past the top, which is more than its barrier. So no rate is given that way. In HSE06 the path passes a well of at least 0.54 eV, so it is more than one step, and only one of its tops was climbed. In HSE06 the path dips at least 0.27 eV under its end on that side of the top, so the barrier from that dip is higher. In r²SCAN the path from the start has to climb at least 0.46 eV out of a well past the top, which is more than its barrier. So no rate is given that way. In r²SCAN the path passes a well of at least 0.46 eV, so it is more than one step, and only one of its tops was climbed. In r²SCAN the path dips at least 0.17 eV under its end on that side of the top, so the barrier from that dip is higher.", "HSE06": 0.5, "HISS": 0.5, "r²SCAN": 0.56}], "agreement": {"margin": 0.05, "all methods": {"on_each_member's_sign": {"agree": 3, "disagree": 0}, "on_each_pair's_order": {"agree": 3, "disagree": 0}}, "HISS against HSE06": {"on_each_member's_sign": {"agree": 3, "disagree": 0}, "on_each_pair's_order": {"agree": 3, "disagree": 0}, "mean_difference": 0.0767, "mean_absolute_difference_as_percent_of_the_mean_size": 7.2, "mean_absolute_difference_in_changes_between_members_as_percent_of_their_mean_size": 9.9}, "r²SCAN against HSE06": {"on_each_member's_sign": {"agree": 3, "disagree": 0}, "on_each_pair's_order": {"agree": 3, "disagree": 0}, "mean_difference": -0.0333, "mean_absolute_difference_as_percent_of_the_mean_size": 6.9, "mean_absolute_difference_in_changes_between_members_as_percent_of_their_mean_size": 11.3}}}, {"quantity": "the reaction energy, in eV", "methods_and_checks": [{"for": ["H that leaves", "a proton that strips its H"], "about": "Plane-wave PAW DFT, with waves that fade out about a cutoff of 510 eV and end at 561, the one k-point (¼, ¼, ¼) and 0.01 eV of Gaussian smearing. A learned potential proposed each route, and r²SCAN and HSE06 each relaxed its ends and its elastic band, unless a member's note says otherwise. The other hybrids are single points on HSE06's path, and the other functionals on r²SCAN's. Each member has its own lowest route, so the partner atoms can differ, as well as what the series changes. A route has a start and an end. Each is this route's own local minimum, with the reactants or the products side by side, and their lowest form can lie well under it. Against 10 measured activation energies of H₂'s reaction with dangling bonds and of the H's loss, with zero-point terms, HSE06 was 0.35 eV off on average (16% of their size). That missed our marks, but beat predicting no change between like cases. The others' mean misses were: HISS 0.36 eV (17%), r²SCAN 0.39 eV (18%). At the Si and Ge of a channel, its barriers counted from H₂ in the gas were on average 0.33 eV too low (21%), and its energies to free an H atom 0.48 eV too high (18%). Some of the measured barriers count from H₂ dissolved in the oxide, which could move that first error by 0.1 eV (6%) either way. Those are all in Si, SiGe, SiC or SiO₂, and no other material's, passivant's or step's energy was checked."}, {"for": ["H₂"], "about": "Plane-wave PAW DFT, with waves that fade out about a cutoff of 510 eV and end at 561, the one k-point (¼, ¼, ¼) and 0.01 eV of Gaussian smearing. A learned potential proposed each route, and r²SCAN and HSE06 each relaxed its ends and its elastic band, unless a member's note says otherwise. The other hybrids are single points on HSE06's path, and the other functionals on r²SCAN's. Each member has its own lowest route, so the partner atoms can differ, as well as what the series changes. A route has a start and an end. Each is this route's own local minimum, with the reactants or the products side by side, and their lowest form can lie well under it. A site alone was relaxed once from the clean stack's structure, with no search for lower forms. Against 10 measured activation energies of H₂'s reaction with dangling bonds and of the H's loss, with zero-point terms, HSE06 was 0.35 eV off on average (16% of their size). That missed our marks, but beat predicting no change between like cases. The others' mean misses were: HISS 0.36 eV (17%), r²SCAN 0.39 eV (18%). At the Si and Ge of a channel, its barriers counted from H₂ in the gas were on average 0.33 eV too low (21%), and its energies to free an H atom 0.48 eV too high (18%). Some of the measured barriers count from H₂ dissolved in the oxide, which could move that first error by 0.1 eV (6%) either way. Those are all in Si, SiGe, SiC or SiO₂, and no other material's, passivant's or step's energy was checked."}], "members": [{"member": "H that leaves", "note": "The step is H in the O vacancy → the vacancy + H on a nearby anion, in a cell of charge +1.", "HSE06": 0.47, "HISS": 0.57, "r²SCAN": 0.59}, {"member": "H₂", "note": "The step is the O vacancy + H₂ → 2 H on its cations. In HSE06 and r²SCAN the step between the relaxed ends differs from its name, as Si169–H263 also forms.", "HSE06": -0.48, "HISS": -0.58, "r²SCAN": -0.52, "r²SCAN+rVV10": -0.5, "RPBE": -0.23}, {"member": "a proton that strips its H", "note": "The step is H in the O vacancy + H on a nearby anion → the vacancy + H₂, in a cell of charge +2. In HSE06 and r²SCAN the program warned that an end may lie above its minimum, which would make the barrier from it too low. In HSE06 the path from the start has to climb at least 0.54 eV out of a well past the top, which is more than its barrier. So no rate is given that way. In HSE06 the path passes a well of at least 0.54 eV, so it is more than one step, and only one of its tops was climbed. In HSE06 the path dips at least 0.27 eV under its end on that side of the top, so the barrier from that dip is higher. In r²SCAN the path from the start has to climb at least 0.46 eV out of a well past the top, which is more than its barrier. So no rate is given that way. In r²SCAN the path passes a well of at least 0.46 eV, so it is more than one step, and only one of its tops was climbed. In r²SCAN the path dips at least 0.17 eV under its end on that side of the top, so the barrier from that dip is higher.", "HSE06": -0.3, "HISS": -0.27, "r²SCAN": -0.33}], "agreement": {"margin": 0.05, "all methods": {"on_each_member's_sign": {"agree": 3, "disagree": 0}, "on_each_pair's_order": {"agree": 3, "disagree": 0}}, "HISS against HSE06": {"on_each_member's_sign": {"agree": 3, "disagree": 0}, "on_each_pair's_order": {"agree": 3, "disagree": 0}, "mean_difference": 0.01, "mean_absolute_difference_as_percent_of_the_mean_size": 18.4, "mean_absolute_difference_in_changes_between_members_as_percent_of_their_mean_size": 21.1}, "r²SCAN against HSE06": {"on_each_member's_sign": {"agree": 3, "disagree": 0}, "on_each_pair's_order": {"agree": 3, "disagree": 0}, "mean_difference": 0.0167, "mean_absolute_difference_as_percent_of_the_mean_size": 15.2, "mean_absolute_difference_in_changes_between_members_as_percent_of_their_mean_size": 16.8}}}]}